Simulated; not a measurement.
{"formula": "Mg2InBi2", "space_group": "P2_1/m", "property": "band gap", "method": {"name": "HSE06, without phonons or spin–orbit coupling, but for the values that name the coupling", "program": "dft", "known_error": "In our tests HSE06 closed several narrow gaps, of up to 0.3 eV, and an optical one of 0.75 eV. A zero can also be false where the real crystal has a lower symmetry."}, "structure": {"cell": {"a": 8.018, "b": 4.484, "c": 8.349, "beta": 112.85}, "sites": [["Mg", "2e", 0.0399, 0.25, 0.2462], ["Mg", "2e", 0.6174, 0.25, 0.1254], ["In", "2e", 0.5199, 0.25, 0.6765], ["Bi", "2e", 0.2166, 0.25, 0.9926], ["Bi", "2e", 0.7931, 0.25, 0.5042]], "relaxed_in": "r²SCAN+rVV10", "starting_structure": "a calculated one from the Alexandria database"}, "values": {"band_gap_eV": 0.0, "band_gap_with_spin_orbit_eV": 0.0}, "ground_state": {"method": "r²SCAN+rVV10", "program": "dft", "energy_above_hull_meV_per_atom": 55, "band_gap_eV": 0.0, "band_gap_with_spin_orbit_eV": 0.0, "magnetic_order": "none"}, "notes_on_the_results": {"notes": ["When HSE06 is made self-consistent with spin–orbit coupling, there is still no gap.", "The remaining notes are on the crystal's structure and ground state.", "Spin–orbit coupling takes the ground state's density of states at the Fermi level from 0.27 to 0.38 per eV per atom."]}, "run_times": {"this_property": ["HSE06 single point with band energies (10 atoms, 54 k-points, bands at 14 k-points): 29 s on 16 vCPUs (AMD EPYC).", "r²SCAN+SOC single point with band energies (10 atoms, 96 k-points, with a search for the band edges over many further k-points): 36 s on 16 vCPUs (AMD EPYC).", "HSE06+SOC single point with band energies (10 atoms, 54 k-points, bands at 3 k-points): 1.9 min on 32 vCPUs (AMD EPYC).", "r²SCAN single point (10 atoms, 32 k-points): 7 s on 4 vCPUs (AMD EPYC).", "r²SCAN single point (10 atoms, 324 k-points): 9 s on 16 vCPUs (AMD EPYC).", "r²SCAN single point with band energies (10 atoms, 168 k-points, bands at 222 k-points): 13 s on 16 vCPUs (AMD EPYC).", "Together these used 86 vCPU-minutes."]}}